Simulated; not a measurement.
{"formula": "RbBr", "space_group": "Fm-3m", "property": "the electronic and static permittivities, Born charges and optical vibrations at Γ", "method": {"name": "the dielectric response, starting from the crystal as relaxed in r²SCAN0", "program": "our DFT code", "run_in": "r²SCAN0", "as_run": ["Our DFT code calculated the response to a field and the vibrations at Γ by perturbation theory in r²SCAN0, for the relaxed crystal."], "by_quantity": ["birefringence: r²SCAN0, of the electrons alone, at long wavelengths; in size", "refractive index: r²SCAN0, of the electrons alone, at long wavelengths"], "in_general": "Perturbation theory gives the electronic permittivity and, except in most magnets, the Born charges. Where it can't take the ground state's functional, another stands in. Harmonic vibrations give the ions' part. Against measurements, r²SCAN's electronic permittivity was typically 5% off (HSE06's 2%), at worst 31% high or 66% low, and the top frequency 3%. Across 120 crystals, r²SCAN's static permittivity was typically 4% off below 20, and 21% above. Our DFT code gives the electrons' response and force constants. A repeat uses VASP. Our own scripts take slopes where runs give only forces or Berry phases, impose symmetry and sum rules, find the modes, and apply Gonze and Lee's formulas."}, "notes": ["Our DFT code calculated the response to a field and the vibrations at Γ by perturbation theory in r²SCAN0, for the relaxed crystal."], "structure": {"cell": {"a": 6.91}, "sites": [["Rb", "4a", 0, 0, 0], ["Br", "4b", 0.5, 0.5, 0.5]], "relaxed_in": "r²SCAN0", "starting_structure": "a measured one from the Crystallography Open Database"}, "values": {"electronic_permittivity": 2.34, "static_permittivity": 4.7, "refractive_index": 1.531, "birefringence": 0, "lowest_optical_vibration_at_Γ_in_cm⁻¹": 89, "highest_vibration_at_Γ_without_the_longitudinal_shift_in_cm⁻¹": 89, "highest_vibration_at_Γ_with_the_longitudinal_shift_in_cm⁻¹": 126}, "notes_on_the_results": {"notes": ["Electronic permittivity ε∞, with the ions held: 2.34. Well below the gap and above the vibrations, the mean gives a refractive index of 1.531.", "Born charges in e, as means over directions: Rb +1.14, Br −1.14.", "Static permittivity, with the ions free and the cell held: 4.72. The ions' part comes from the vibration at 89 cm⁻¹, whose kinetic energy is 52% Br and 48% Rb.", "Optical vibrations at Γ, without the longitudinal shift, in cm⁻¹: 89* (×3). Those marked * are infrared-active. With the field that a long polar wave brings, the highest frequency in any direction is 126 cm⁻¹."]}, "run_times": {"this_calculation": ["Our DFT code, r²SCAN0 DFPT Γ-point phonons with their ground state (2 atoms, 5×5×5 k-mesh): 19 s on 16 vCPUs (Intel Xeon).", "Our DFT code, r²SCAN0 single point (2 atoms, 3×3×3 k-mesh): 3 s on 16 vCPUs (Intel Xeon).", "Our DFT code, r²SCAN0 DFPT permittivity and Born charges with their ground state, 2 runs (2 atoms): 5 s (3×3×3 k-mesh) and 10 s (5×5×5 k-mesh) on 16 vCPUs (Intel Xeon).", "Together these used 9.9 vCPU-minutes."]}}